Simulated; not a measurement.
{"formula": "Mg4CdTe5", "space_group": "P3m1", "property": "Bader charges", "method": {"name": "r²SCAN+rVV10, with Bader's analysis of the density", "program": "our DFT code", "known_error": "In our tests on over 100 crystals, our DFT code's and VASP's mean charges of an element differed by 0.01 e in the median, and by about 0.3 e at most, in perchlorates, where our DFT code's match a calculation with all the electrons."}, "notes": ["Sites are numbered by element in the order of the structure's list, and are given only where an element's atoms differ by 0.05 e or more.", "A Bader charge is not an oxidation state: in a salt it's usually smaller, and in an alloy it also counts how the atoms share the space.", "Our own script averages the atoms' charges, and gives any maximum of the density on a bond between two like atoms of a non-metal or metalloid to those atoms.", "The values leave out spin–orbit coupling.", "The remaining notes are on the crystal's structure and ground state.", "The gap in r²SCAN+rVV10 is typically 20 to 30% too narrow, by our tests.", "With spin–orbit coupling a gap in r²SCAN+rVV10 is usually too narrow, so it needn't be nearer the real one than the gap without."], "caution": "The crystal's structure or ground state is in some doubt; see the notes after the results.", "structure": {"cell": {"a": 4.57, "c": 37.234}, "sites": [["Mg", "1a", 0, 0, 0], ["Mg", "1a", 0, 0, 0.199], ["Mg", "1a", 0, 0, 0.3981], ["Mg", "1a", 0, 0, 0.5997], ["Mg", "1a", 0, 0, 0.8012], ["Mg", "1b", "1/3", "2/3", 0.0995], ["Mg", "1b", "1/3", "2/3", 0.2986], ["Mg", "1b", "1/3", "2/3", 0.9005], ["Cd", "1b", "1/3", "2/3", 0.498], ["Cd", "1b", "1/3", "2/3", 0.6995], ["Te", "1a", 0, 0, 0.124], ["Te", "1a", 0, 0, 0.323], ["Te", "1a", 0, 0, 0.5247], ["Te", "1a", 0, 0, 0.7261], ["Te", "1a", 0, 0, 0.925], ["Te", "1b", "1/3", "2/3", 0.0245], ["Te", "1b", "1/3", "2/3", 0.2235], ["Te", "1b", "1/3", "2/3", 0.4221], ["Te", "1b", "1/3", "2/3", 0.6236], ["Te", "1b", "1/3", "2/3", 0.8254]], "relaxed_in": "r²SCAN+rVV10", "starting_structure": "a calculated one from the Alexandria database"}, "values": {"mean_charges_e": {"Mg": 1.61, "Cd": 0.62, "Te": -1.41}, "charges_of_unlike_sites_e": {"Te1": -1.61, "Te2": -1.61, "Te3": -0.87, "Te4": -0.87, "Te5": -1.61, "Te6": -1.61, "Te7": -1.61, "Te8": -1.36, "Te9": -1.36, "Te10": -1.6}, "mean_basin_volumes_Å3": {"Mg": 7.6, "Cd": 24.2, "Te": 56.3}}, "ground_state": {"method": "r²SCAN+rVV10", "program": "our DFT code", "energy_above_hull_meV_per_atom": 1, "magnetic_order": "none"}, "notes_on_the_results": {"notes": ["The remaining notes are on the crystal's structure and ground state.", "The ground state's band edges weren't searched for again with spin–orbit coupling, so its gap with that may be too wide."]}, "run_times": {"this_property": ["Our DFT code, r²SCAN+rVV10 single point with Bader charges (20 atoms, 64 k-points): 20 s on 16 vCPUs (AMD EPYC)."]}}